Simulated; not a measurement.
{"formula": "Cu6Sn5", "space_group": "C2/c", "property": "the elastic constants, and the bulk, shear and Young's moduli, in a hybrid", "method": {"name": "small strains in a hybrid, starting from the crystal as relaxed in r²SCANh", "program": "dft", "run_in": "r²SCANh", "as_run": ["The DFT code strained the relaxed crystal in r²SCANh. Its stresses are corrected for a coarse k-mesh by runs of r²SCAN. r²SCAN has next to no gap there, so a second coarse mesh checks that correction. With unscreened exchange a metal's shear constants may be further off."], "in_general": "The crystal is strained slightly along each independent direction, in the hybrid that relaxed it and its own magnetic order. Each cell's atoms are relaxed on a coarse k-mesh, and r²SCAN's change of stress on a fine one corrects for that, except in a magnetic or correlated insulator, or where a strain nearly closes r²SCAN's gap. The moduli are Hill's means at 0 K. The DFT code relaxes the crystal and each strained cell's atoms, and gives the stresses. Our own scripts combine them and fit the constants.", "caveats": ["Those differ slightly, which adds to the error of any difference between the runs, and can by itself fail a check."]}, "caution": "Some of these results are doubtful; see the notes after them.", "structure": {"cell": {"a": 10.989, "b": 7.244, "c": 9.823, "beta": 98.74}, "sites": [["Cu", "4a", 0, 0, 0], ["Cu", "4e", 0, 0.1616, 0.25], ["Cu", "8f", 0.1009, 0.475, 0.2026], ["Cu", "8f", 0.1939, 0.0043, 0.8912], ["Sn", "4e", 0, 0.8015, 0.25], ["Sn", "8f", 0.1086, 0.3374, 0.4705], ["Sn", "8f", 0.2144, 0.1549, 0.143]], "relaxed_in": "r²SCANh", "starting_structure": "a measured one from the Crystallography Open Database"}, "values": {"bulk_modulus_in_GPa": 95, "shear_modulus_in_GPa": 49, "Young's_modulus_in_GPa": 125}, "notes_on_the_results": {"notes": ["The DFT code strained the relaxed crystal in r²SCANh. Its stresses are corrected for a coarse k-mesh by runs of r²SCAN. r²SCAN has next to no gap there, so a second coarse mesh checks that correction. With unscreened exchange a metal's shear constants may be further off.", "Elastic constants in GPa (atoms relaxed under strains of about 2%, x along a and y in the plane of a and b): C₁₁ = 166, C₁₂ = 62.9, C₁₃ = 56.4, C₂₂ = 167, C₂₃ = 62.3, C₃₃ = 157, C₄₄ = 45.7, C₅₅ = 49.9, C₆₆ = 47.7, C₁₅ = −9.4, C₂₅ = 6.7, C₃₅ = 3.8, C₄₆ = −1.7.", "A polycrystal, by Hill's mean: bulk modulus 94.7 GPa, shear modulus 48.8 GPa, Young's modulus 125 GPa, Poisson's ratio 0.28.", "With 18 k-points on the coarse mesh in place of 16, the bulk and shear moduli are 95.1 and 46.9 GPa, and single strains' stiffnesses move by up to 17%.", "Held at r²SCANh's lattice and not its own, and with its atoms relaxed, r²SCAN gives a bulk modulus of 96.2 GPa and a shear modulus of 43.1 GPa."], "on_the_method": {"caveats": ["With 18 k-points on the coarse mesh in place of 16, the bulk and shear moduli are 95.1 and 46.9 GPa, and single strains' stiffnesses move by up to 17%."]}}, "run_times": {"this_calculation": ["r²SCAN relaxation in a fixed cell for the elastic constants, 9 runs (22 atoms, 384 k-points): from 2.9 min (4 steps) to 17 min (5 steps) on 16 vCPUs, summing to 55 min.", "r²SCANh relaxation in a fixed cell for the elastic constants, 8 runs (22 atoms, 16 k-points): from 6.2 min to 31 min (both of those: 5 steps) on 16 vCPUs, summing to 2.0 h.", "r²SCAN single point for the elastic constants, 16 runs (22 atoms): from 13 s (16 k-points) to 17 s (18 k-points) on 4 vCPUs (AMD EPYC), summing to 4.0 min.", "r²SCAN single point for the elastic constants, 8 runs (22 atoms, 384 k-points): 48 s to 2.8 min each on 16 vCPUs, summing to 11 min.", "r²SCANh single point for the elastic constants, 8 runs (22 atoms, 18 k-points): 87 s to 6.6 min each on 16 vCPUs, summing to 25 min.", "Together these used 56 vCPU-hours."]}}